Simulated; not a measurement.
{"formula": "Ba2Fe2O5", "space_group": "C2/c", "property": "band gap and magnetic moments under pressure", "method": {"name": "r²SCAN+U (U = 2.5 eV on Fe), from cells of slightly less and more volume with the shape and atoms relaxed, at 0 K", "program": "dft", "known_error": "In our tests of r²SCAN on nine mostly stiff crystals without moments, the gap's dE/d ln V was on average 1.0 eV from the measured one and its dE/dP 7 meV per GPa, though a soft crystal's error per GPa can be many times that, and those tests say nothing of a magnet's slopes."}, "notes": ["The remaining notes are on the crystal's structure and ground state.", "In our tests on oxides, the gap in r²SCAN with a U missed measured ones by 0.5 eV on average, and was about as often too wide as too narrow.", "r²SCAN+U can choose the wrong magnetic order, or give one to a crystal that really has none."], "caution": "Some of these results are doubtful; see the notes after them.", "values": {"gap_slope_with_pressure_meV_per_GPa": -10.1, "gap_slope_with_log_volume_eV": 0.78, "least_direct_gap_slope_with_log_volume_eV": 1.23, "log_moment_slope_with_log_volume": 0.11, "hydrostatic_bulk_modulus_GPa": 77.1}, "structure": {"cell": {"a": 8.567, "b": 8.28, "c": 8.239, "beta": 91.08}, "sites": [["Ba", "8f", 0.2357, 0.4654, 0.7002], ["Fe", "8f", 0.0294, 0.2233, 0.975], ["O", "4a", 0, 0, 0], ["O", "4c", 0.25, 0.25, 0], ["O", "4e", 0, 0.7414, 0.25], ["O", "8f", 0.106, 0.347, 0.4147]], "relaxed_in": "r²SCAN+U (U = 2.5 eV on Fe)", "starting_structure": "a calculated one from the Open Quantum Materials Database"}, "ground_state": {"method": "r²SCAN+U", "program": "dft", "energy_above_hull_meV_per_atom": 21, "band_gap_eV": 3.25, "magnetic_order": "antiferromagnetic"}, "notes_on_the_results": {"notes": ["With 2% less and more volume (steps of 0.02 in ln V), and the shape and atoms relaxed, in the same magnetic order, the pressure changes by +1.62 and −1.46 GPa, which is a bulk modulus of 77.1 GPa. Each 1% of volume changes a by 0.19%, b by 0.48% and c by 0.33%, and the angles too.", "The r²SCAN+U gap changes by −15 meV when squeezed and by +16 meV when stretched, so dE/d ln V is 0.78 eV and dE/dP is −10.1 meV per GPa.", "The least direct gap changes by −25 meV when squeezed and by +25 meV when stretched, so its dE/d ln V is 1.23 eV and its dE/dP is −16.0 meV per GPa.", "The integral of the spin density's size, which is 1.00 μB per atom, changes by −0.23% when squeezed and by +0.22% when stretched, so d ln m/d ln V is 0.11.", "A slope of under 1 eV in the volume is within the method's error, so even its sign is unsure.", "The remaining notes are on the crystal's structure and ground state.", "The crystal lies 21 meV per atom above another structure of this formula, one from the Materials Project in space group P2_1/c."]}, "run_times": {"this_property": ["r²SCAN+U relaxation in a fixed cell, 9 runs (18 atoms, 150 k-points, spin-polarised): from 66 s (2 steps) to 2.7 min (5 steps) on 16 vCPUs (Intel Xeon), summing to 15 min.", "r²SCAN+U single point with band energies, 3 runs (18 atoms, 150 k-points, bands at 57 k-points, spin-polarised): 55 to 79 s each on 16 vCPUs (Intel Xeon), summing to 3.4 min.", "Together these used 5.0 vCPU-hours."]}}